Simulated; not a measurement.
{"formula": "P4S5", "space_group": "P2_1", "property": "Bader charges", "method": {"name": "r²SCAN+rVV10, with Bader's analysis of the density", "program": "our DFT code", "known_error": "In our tests on over 100 crystals, our DFT code's and VASP's mean charges of an element differed by 0.01 e in the median, and by about 0.3 e at most, in perchlorates, where our DFT code's match a calculation with all the electrons."}, "notes": ["Sites are numbered by element in the order of the structure's list, and are given only where an element's atoms differ by 0.05 e or more.", "A Bader charge is not an oxidation state: in a salt it's usually smaller, and in an alloy it also counts how the atoms share the space.", "Our own script averages the atoms' charges, and gives any maximum of the density on a bond between two like atoms of a non-metal or metalloid to those atoms.", "The remaining notes are on the crystal's structure and ground state.", "In a crystal of molecules, the gap in r²SCAN+rVV10 was typically 35 to 45% narrower than by G₀W₀ in our tests."], "structure": {"cell": {"a": 6.353, "b": 10.89, "c": 6.65, "beta": 111.35}, "sites": [["P", "2a", 0.0244, 0, 0.4504], ["P", "2a", 0.0423, 0.8927, 0.0006], ["P", "2a", 0.1827, 0.262, 0.9022], ["P", "2a", 0.2563, 0.5184, 0.0784], ["S", "2a", 0.1304, 0.3246, 0.5843], ["S", "2a", 0.2221, 0.6074, 0.7878], ["S", "2a", 0.2561, 0.9684, 0.2877], ["S", "2a", 0.3522, 0.6398, 0.3081], ["S", "2a", 0.4659, 0.3639, 0.127]], "relaxed_in": "r²SCAN+rVV10", "starting_structure": "a calculated one from the Materials Project"}, "values": {"mean_charges_e": {"P": 0.82, "S": -0.66}, "charges_of_unlike_sites_e": {"P1": 0.88, "P2": 0.47, "P3": 0.59, "P4": 1.34, "S1": -0.59, "S2": -0.59, "S3": -0.6, "S4": -0.9, "S5": -0.6}, "mean_basin_volumes_Å3": {"P": 18.1, "S": 28.4}}, "ground_state": {"method": "r²SCAN+rVV10", "program": "our DFT code", "energy_above_hull_meV_per_atom": 8, "magnetic_order": "none"}, "run_times": {"this_property": ["Our DFT code, r²SCAN+rVV10 single point with Bader charges (18 atoms, 90 k-points): 22 s on 16 vCPUs (Intel Xeon)."]}}